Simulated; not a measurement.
{"formula": "La6PaO12", "space_group": "R-3", "property": "band gap", "method": {"name": "HSE06, without phonons or spin–orbit coupling", "program": "The DFT code, with its own PAW data", "known_error": "We have no test on such magnets, and in our tests on 44 magnetic insulators of 3d metals HSE06 missed the measured gap by 0.7 eV on average."}, "notes": ["Spin–orbit coupling, which is left out, may narrow this gap, as it does those of UO₃'s forms by 0.4 to 1.0 eV (Wei et al., 2025).", "Without it, HSE06's gaps for four of those are 0.3 to 1.3 eV wider than the measured ones.", "HSE06 with spin–orbit coupling isn't set up here for magnets.", "The remaining notes are on the crystal's structure and ground state.", "Few compounds of Pa have been made, so a missing competing phase is likelier than usual.", "Without a U, r²SCAN can turn an insulating oxide or halide with moments into a metal.", "r²SCAN can give a metal moments that are too large, or that the real one lacks, and can choose the wrong order."], "structure": {"cell": {"a": 10.545, "c": 9.957}, "sites": [["La", "18f", 0.0482, 0.2572, 0.6513], ["Pa", "3a", 0, 0, 0], ["O", "18f", 0.0368, 0.2245, 0.4009], ["O", "18f", 0.0398, 0.1984, 0.8938]], "relaxed_in": "r²SCAN", "starting_structure": "a calculated one from the Alexandria database"}, "values": {"band_gap_eV": 0.14, "gap_type": null, "least_direct_gap_eV": null, "band_gap_with_spin_orbit_eV": null, "sizes_of_the_largest_moments_within_atomic_spheres_μB": {"O": 0.35}}, "ground_state": {"method": "r²SCAN", "program": "dft", "energy_above_hull_meV_per_atom": 27, "band_gap_eV": 0.0, "band_gap_with_spin_orbit_eV": 0.0, "magnetic_order": "ferromagnetic"}, "notes_on_the_results": {"notes": ["By itself the majority spin has a gap of 5.39 eV, and the minority spin one of 0.14.", "The band edges were sought over the whole zone, but the least direct gap wasn't.", "HSE06's state is the lowest that the DFT code found in a search among other orbitals, spin states and valences, in the ground state's cell and magnetic order.", "It lies 2.5 meV per atom below the state that HSE06 reaches without a search, which has no gap.", "Atoms of O whose moments are alike in size in r²SCAN, at about 0.15 μB, have from 0.07 to 0.35 μB in it.", "Its electrons have less symmetry than the structure, which wasn't relaxed in that state.", "A distortion would probably widen the gap.", "The search can miss a lower state, and doesn't try orders of the charges or orbitals that need a larger cell.", "The gap is from a k-mesh of 54 points, and changes by under 1% on one of 128.", "The remaining notes are on the crystal's structure and ground state.", "The ground state's Fermi level lies less than 0.1 eV below a gap of about 3.7 eV, with 1 hole between them for every 19 atoms.", "Spin–orbit coupling takes the ground state's largest spin moment from 0.15 to 0.08 μB."]}, "run_times": {"this_property": ["HSE06 single point (19 atoms, 54 k-points, spin-polarised): 1.9 min on 16 vCPUs (Intel Xeon).", "HSE06 search for a lower state of the electrons (19 atoms, 54 k-points, spin-polarised): 32 min on 16 vCPUs (Intel Xeon).", "HSE06 single point with a search for the band edges (19 atoms, 54 k-points, spin-polarised): 4.1 min on 16 vCPUs (Intel Xeon).", "HSE06 single point with a search for the band edges, on a denser k-mesh (19 atoms, 128 k-points, spin-polarised): 9.5 min on 16 vCPUs (Intel Xeon).", "Together these used 13 vCPU-hours."]}}